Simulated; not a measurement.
{"formula": "Sr2Ag5Zn2", "space_group": "P4/mmm", "property": "electric field gradients and quadrupole couplings", "method": {"name": "r²SCAN", "program": "dft", "known_error": "In our tests on 74 crystals, 83 quadrupole couplings of various elements lay typically 10% from the measured ones, and within 25% four times in five, though small ones can be far off."}, "notes": ["The gradients are for atoms at rest. Vzz is the tensor's principal value of largest size. A coupling is the size of eQVzz/h, for the isotope's tabulated quadrupole moment Q (Stone, IAEA, INDC(NDS)-0833, 2021). A site's number counts its element's sites in the structure's order."], "caution": "Some of these results are doubtful; see the notes after them.", "values": {"sites": {"Sr1": {"Vzz_1e21_V_per_m2": 1.41, "asymmetry": 0.0, "isotope": "87Sr", "quadrupole_coupling_size_MHz": 10.4, "highest_NQR_line_MHz": 1.73}, "Sr2": {"Vzz_1e21_V_per_m2": -1.51, "asymmetry": 0.0, "isotope": "87Sr", "quadrupole_coupling_size_MHz": 11.1, "highest_NQR_line_MHz": 1.86}, "Ag1": {"Vzz_1e21_V_per_m2": -6.22, "asymmetry": 0.0}, "Ag2": {"Vzz_1e21_V_per_m2": -6.62, "asymmetry": 0.1}, "Zn": {"Vzz_1e21_V_per_m2": -0.76, "asymmetry": 0.0, "Vzz_axis": "along c (towards a neighbouring Zn)", "isotope": "67Zn", "quadrupole_coupling_size_MHz": 2.23, "highest_NQR_line_MHz": 0.67}}}, "structure": {"cell": {"a": 4.576, "c": 9.47}, "sites": [["Sr", "1a", 0, 0, 0], ["Sr", "1b", 0, 0, 0.5], ["Ag", "1c", 0.5, 0.5, 0], ["Ag", "4i", 0, 0.5, 0.229], ["Zn", "2h", 0.5, 0.5, 0.3657]], "relaxed_in": "r²SCAN", "starting_structure": "a calculated one from the Alexandria database"}, "ground_state": {"method": "r²SCAN", "program": "dft", "energy_above_hull_meV_per_atom": 100, "magnetic_order": "none"}, "notes_on_the_results": {"notes": ["At Zn, a coarser mesh of k-points changes the gradient by 14%.", "At Sr1, Sr2, Ag1 and Ag2, a coarser mesh of k-points may change the gradient by up to a quarter, or by 0.04 × 10²¹ V/m² where it is small."]}, "run_times": {"this_property": ["r²SCAN single point with electric field gradients (9 atoms, 1,944 k-points): 24 s on 16 vCPUs (Intel Xeon).", "r²SCAN single point with electric field gradients (9 atoms, 968 k-points): 47 s on 4 vCPUs (Intel Xeon).", "Together these used 9.5 vCPU-minutes."]}}